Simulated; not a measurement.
{"formula": "Cr2FeB2", "space_group": "Immm", "property": "plasma frequency and Fermi velocity", "method": {"name": "r²SCAN", "program": "The DFT code and BoltzTraP2 26.3.1", "known_error": "In our tests on 28 metals, its plasma frequencies missed the measured ones by 13% in the median and were mostly too high, most of all in the magnets Fe and FeSn, at 1.7 and 2.6 times the measured."}, "notes": ["BoltzTraP2 interpolated the bands from 376 irreducible k-points. The sums over the Fermi surface are at 300 K, without spin–orbit coupling. The plasma frequency is Drude's, unscreened. All electrons are taken to have one mean free path λ, which isn't calculated. Correlations that make electrons heavier are left out.", "These are the figures of the magnetic order that is given, and can change much with that order.", "The remaining notes are on the crystal's structure and ground state.", "r²SCAN puts the magnetic metals Cr, Fe and Co too low in energy beside many of their compounds, so one that has been made can seem unstable, most of all where that element is among its competing phases.", "r²SCAN can give a metal moments that are too large, or that the real one lacks, and can choose the wrong order."], "caution": "The crystal's structure or ground state is in some doubt; see the notes after the results.", "structure": {"cell": {"a": 2.951, "b": 4.509, "c": 6.714}, "sites": [["Cr", "4i", 0, 0, 0.2951], ["Fe", "2b", 0, 0.5, 0.5], ["B", "4g", 0, 0.3075, 0]], "relaxed_in": "r²SCAN", "starting_structure": "a guess, made by putting other elements into another crystal's structure, and relaxing or resizing it with learned potentials"}, "values": {"plasma_frequency_eV": 2.9, "rms_fermi_velocity_1e5_m_per_s": 2.69, "resistivity_times_mean_free_path_1e-16_ohm_m2": 16.6, "lowest_plasma_frequency_eV": 2.59, "highest_plasma_frequency_eV": 3.12, "resistivity_times_mean_free_path_along_best_axis_1e-16_ohm_m2": 13.1, "resistivity_times_mean_free_path_along_worst_axis_1e-16_ohm_m2": 22.3}, "ground_state": {"method": "r²SCAN", "program": "dft", "energy_above_hull_meV_per_atom": 100, "magnetic_order": "antiferromagnetic"}, "notes_on_the_results": {"notes": ["The plasma frequency is 3.12 eV along b, 2.96 along a and 2.59 along c, with a root mean square of 2.90. On their own k-mesh, these sums have 0.40 states per eV and atom at the Fermi level.", "The resistivity times λ is 13.1 × 10⁻¹⁶ Ω m² along b, 16.7 along a and 22.3 along c, with a harmonic mean of 16.6.", "The remaining notes are on the crystal's structure and ground state.", "Another structure of this formula, one built by analogy with a form of Mo₂FeB₂, in space group P4/mbm, lies 74 meV per atom below the crystal."]}, "run_times": {"this_property": ["r²SCAN single point with band energies, 3 runs (10 atoms, 972 k-points, spin-polarised): from 8 s (bands at 376 k-points) to 35 s (bands at 320 k-points) on 16 vCPUs, summing to 63 s.", "BoltzTraP2, band interpolation and Boltzmann transport, 2 runs (10 atoms, 10 bands): 4 s (144 irreducible k-points) and 5 s (376 irreducible k-points) on 4 vCPUs (Intel Xeon).", "Together these used 17 vCPU-minutes."]}}